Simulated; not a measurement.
{"formula": "Mg6TiO8", "space_group": "Fm-3m", "property": "point defect", "of": {"defect": "interstitial O"}, "method": {"name": "r²SCAN supercell at one k-point, searched from several starting structures in PBEsol, relaxed in VASP, given its energies by single points in our DFT code, corrected for its size, and set against HSE06's band edges", "program": "VASP 6.6.1 for the supercells' structures, with our DFT code for their energies, our DFT code for the band edges and the permittivity, and pydefect 0.10.1 for the correction", "known_error": "This sort of defect wasn't checked systematically, but donors' levels deeper than 0.1 eV were 0.4 eV from measured ones on average, and anion vacancies' 0.6 eV; formation energies were 0.5 eV off for Schottky and Frenkel pairs, nearly all in halides, and a like calculation of neutral oxygen vacancies was 0.8 eV off. All those tests but the oxygen vacancies' had VASP's energies for the supercells, and not our DFT code's. The cells weren't relaxed again in our DFT code, which would usually change the energies only slightly. A capture's relaxation and emission peak are more sensitive to that."}, "notes": ["O₂ is taken as no richer than at 1000 K and 1 bar, and all else is at 0 K.", "The remaining notes are on the crystal's structure and ground state.", "In a wide-gap oxide of Ti, V, Nb, Ta, Mo or W, the gap in r²SCAN is typically 0 to 15% below the measured edge of absorption, by our tests."], "caution": "Some of these results are doubtful; see the notes after them.", "values": {"host_band_gap_eV": 5.47, "stable_charges": [3, 2, 1, 0, -1, -2], "transition_levels": [{"charges": "+3/+2", "above_valence_band_eV": 0.73, "below_conduction_band_eV": 4.74}, {"charges": "+2/+1", "above_valence_band_eV": 0.81, "below_conduction_band_eV": 4.66}, {"charges": "+1/0", "above_valence_band_eV": 1.5, "below_conduction_band_eV": 3.97}, {"charges": "0/-1", "above_valence_band_eV": 4.18, "below_conduction_band_eV": 1.29}, {"charges": "-1/-2", "above_valence_band_eV": 4.77, "below_conduction_band_eV": 0.7}], "formation_energy_with_fermi_level_at_valence_band_top_eV": {"+3": null, "+2": null, "+1": 2.0, "0": 3.5, "-1": 7.68, "-2": 12.45}, "formation_energy_with_fermi_level_in_mid_gap_eV": 3.5, "growth_for_these_energies": {"favours_the_defect": "most", "chemical_potentials_from_elements_at_0_K_eV": {"O": -1.1}, "in_equilibrium_with": ["the phases into which the crystal would decompose, in its place", "O₂ gas at 1000 K and 1 bar"]}, "opposite_growth": {"chemical_potentials_from_elements_at_0_K_eV": {"O": -4.65}, "in_equilibrium_with": ["the phases into which the crystal would decompose, in its place", "solid MgO from the Materials Project", "solid MgTiO₃ from the Materials Project", "solid TiO from the Materials Project"], "adds_to_formation_energy_eV": 3.55}, "unpaired_electrons": {"+3": 1, "+2": 0, "+1": 1, "0": 0, "-1": 1, "-2": 0}, "capture_of_a_carrier": {"charge_before": 1, "captures": "electron", "zero_phonon_line_eV": 3.97, "relaxation_energy_eV": 1.51, "mean_phonon_energy_meV": null, "huang_rhys_factor": null, "classical_barrier_to_nonradiative_capture_eV": null, "emission_peak_if_radiative_eV": 2.46, "emission_width_at_300_K_eV": 0.84}}, "structure": {"cell": {"a": 8.427}, "sites": [["Mg", "24d", 0, 0.25, 0.25], ["Ti", "4a", 0, 0, 0], ["O", "8c", 0.25, 0.25, 0.25], ["O", "24e", 0.2319, 0, 0]], "relaxed_in": "r²SCAN", "starting_structure": "a calculated one, made by putting other elements into a structure from the Materials Project or the Crystallography Open Database and relaxing it with the learned potential PET-OMat"}, "ground_state": {"method": "r²SCAN", "program": "our DFT code", "energy_above_hull_meV_per_atom": 32, "magnetic_order": "none"}, "notes_on_the_results": {"notes": ["Charges from +4 to −2 were calculated, in a supercell of 90 atoms whose images lie 10.3 Å apart. There, at one mean-value k-point, away from Γ, VASP relaxed 24 defect structures with PBEsol, and then, with r²SCAN, the best at each charge that the defect held. A relaxation stops, often at its first step in the second functional, once it is predicted to gain under 4 meV more in the first or 8 meV in the second, and that gain is counted. One that runs out of steps may have up to 50 meV left. The size correction (after Kumagai and Oba) uses a static permittivity of 11.9.", "Aligned by the mean electrostatic potential, HSE06's valence-band top lies 0.80 eV below r²SCAN's, and its conduction-band bottom 0.55 eV above r²SCAN's, whose gap is 4.12 eV with the supercell's settings. Unless it is said below, a deep level stays put while those edges move, so its depth changes by that edge's shift.", "The formation energies and levels are from single points in our DFT code with r²SCAN, at the same k-point, on the structures that VASP relaxed: the perfect cell's and the defect's at charges of +4, +3, +2, +1, 0, −1 and −2. The elements' energies are our DFT code's too, as the chemical potentials are. The structures, the spins, the orbitals that decide which states count and the relaxation that follows a capture are VASP's. So are r²SCAN's own gap and band edges above, and the energy by which the perfect crystal traps a carrier, which therefore compares only roughly with the energies here.", "At a charge of −2, it has 3 Mg at 1.91 Å and 3 O at 2.26 Å. At a charge of −1, with one unpaired electron and 66% of the atoms' spin on one O, it has 2 Mg at 1.93 to 2.33 Å and 2 O at 2.01 to 2.06 Å. At a charge of 0, it has 1 O at 1.45 Å, and one O atom has moved 0.8 Å away from it. At a charge of +1, with one unpaired electron and 51% of the atoms' spin on one O, it has 1 O at 1.38 Å. At a charge of +2, it has 2 O at 1.50 Å.", "These energies put the crystal 32 meV per atom above its competing phases of other formulas, so it is taken as level with them, which narrows the chemical potentials' range or fixes them. From its element at 0 K, whatever else that would form, it costs 1.10 eV less.", "At a charge of +1 the defect can capture an electron from the conduction-band bottom, which frees 3.97 eV. The atoms then rearrange, by 18.6 amu^½ Å in mass-weighted distance, and give 1.51 eV to phonons, so the emission peaks at 2.46 eV. Of that relaxation, 0.43 eV is the correction for the cell's size, mostly for the ions' polarisation beyond it. The motion and its forces are only those within the cell. An atom moves by 1.5 Å or more, so that distance is too long if a like site lies nearer. By the forces that set off that motion, the phonons' mean energy is 77 meV, and so the Huang–Rhys factor is 20. That makes the band 0.80 eV wide at half its height in the cold, and 0.84 eV at 300 K. The two states' parabolas cross 1.0 eV up, which is the classical barrier to capture without light. Any error in HSE06's gap passes into these energies. One pair of parabolas doesn't describe so long a move, so the phonons' energy, the Huang–Rhys factor and the barrier can't be trusted. The electron is taken from its band's edge, though by this method it first traps itself in this crystal, by 0.86 eV, which would lower the zero-phonon line by as much. In our tests in GaN, this method's emission peaks were 0.15 to 0.9 eV too low.", "Not every starting structure settled in the search for a distortion that traps a hole at a charge of −2, so a lower state at a charge of −1 may have been missed.", "These further numbers aren't settled. At a charge of −1 the search for a trapped hole found one that is bound by 4.46 eV, but its level reached the gap's other edge, where this method can't follow it. The distortion that traps the hole costs 0.64 eV, so that its light would peak at 0.38 eV.", "The level (+3/+2) lies inside r²SCAN's own valence band, and would leave the gap if it moved with that edge to HSE06's. By this method, the last electron at a charge of −2 is bound hardly more deeply, if at all, than one that traps itself in the perfect crystal, which gains 0.86 eV with its self-interaction avoided. So it may belong or pass to the host, and that charge may not be stable. By this method, the last hole at a charge of +3 is bound hardly more deeply, if at all, than one that traps itself in the perfect crystal, which gains 0.58 eV with its self-interaction avoided. So it may belong or pass to the host, and that charge may not be stable. The charge +2 is stable by only 0.04 eV, which is within this method's error, so it may not be stable at all. Its structure at a charge of +3 isn't described here, and may differ by bonds that are broken or made. Each charge's spin was chosen at a k-point that splits degenerate levels, and in PBEsol unless another came close there, so a higher one may be the true one. Only its likeliest places were calculated, so a lower one may have been missed. Only the nearest neighbours are listed, so longer bonds may be left out. In such a compound of Ti, HSE06's gap may be too wide as well as too narrow, and the levels' depths err with it. The edges' error also passes into the formation energies of charged states, and of those with a shallow or localised carrier.", "At one or more charges, the potentials at the distant atoms, on which the correction for the supercell's size is aligned, disagree among themselves. So that correction is unusually uncertain there, and the values that it's likeliest to spoil aren't given."]}, "run_times": {"this_property": ["Our DFT code, r²SCAN single point, 9 runs: from 7 s (15 atoms, 4×4×4 k-mesh) to 96 s (91 atoms, 1 k-point, spin-polarised, charged cell) on 4 vCPUs, summing to 8.2 min.", "Our DFT code, HSE06 single point with band energies (15 atoms, 4×4×4 k-mesh, bands at 1 k-point): 16 s on 16 vCPUs (AMD EPYC).", "Our DFT code, r²SCAN single point with band energies (15 atoms, 5×5×5 k-mesh, bands at 4 k-points): 6 s on 4 vCPUs (AMD EPYC).", "Our DFT code, r²SCAN DFPT Γ-point phonons, permittivity and Born charges with their ground state (15 atoms, 4×4×4 k-mesh, further k-points of its own for the field's response): 20 s on 16 vCPUs (AMD EPYC).", "pydefect, finite-size charge corrections, 33 runs: 2 to 4 s each on 4 vCPUs, summing to 89 s.", "Its runs, timed or not, include those on the perfect crystal, and any on an element, but not those behind its hull of competing phases."]}}